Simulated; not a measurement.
{"formula": "K2SeO4", "space_group": "Pnma", "property": "Bader charges", "method": {"name": "r²SCAN, with Bader's analysis of the density", "program": "our DFT code", "known_error": "In our tests on over 100 crystals, our DFT code's and VASP's mean charges of an element differed by 0.01 e in the median, and by about 0.3 e at most, in perchlorates, where our DFT code's match a calculation with all the electrons."}, "notes": ["A Bader charge is not an oxidation state: in a salt it's usually smaller, and in an alloy it also counts how the atoms share the space.", "Our own script averages the atoms' charges, and gives any maximum of the density on a bond between two like atoms of a non-metal or metalloid to those atoms.", "The remaining notes are on the crystal's structure and ground state.", "The gap in r²SCAN is typically 20 to 30% too narrow, by our tests."], "structure": {"cell": {"a": 7.628, "b": 5.954, "c": 10.422}, "sites": [["K", "4c", 0.0043, 0.25, 0.2055], ["K", "4c", 0.3353, 0.25, 0.9183], ["Se", "4c", 0.2774, 0.25, 0.5795], ["O", "4c", 0.192, 0.25, 0.4336], ["O", "4c", 0.4922, 0.25, 0.5738], ["O", "8d", 0.2068, 0.024, 0.655]], "relaxed_in": "r²SCAN", "starting_structure": "a measured one from the Crystallography Open Database"}, "values": {"mean_charges_e": {"K": 0.88, "Se": 2.93, "O": -1.17}, "mean_basin_volumes_Å3": {"K": 19.5, "Se": 8.2, "O": 17.8}}, "ground_state": {"method": "r²SCAN", "program": "our DFT code", "energy_above_hull_meV_per_atom": 0, "magnetic_order": "none"}, "run_times": {"this_property": ["Our DFT code, r²SCAN single point with Bader charges (28 atoms, 80 k-points): 14 s on 16 vCPUs (AMD EPYC)."]}}